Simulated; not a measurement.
{"material": "amorphous Ta₆₀Zr₃₂Si₈ oxide", "family": "amorphous high-κ oxides", "design": {"base": "Ta", "second": "Si", "second_percent": 8, "third": "Zr", "third_percent": 32, "fourth": null, "fourth_percent": 0, "nitrogen": 0}, "nominal_atomic_percent": {"O": 69.7, "Si": 2.42, "Ta": 18.18, "Zr": 9.7}, "method": "The learned potential PET-MAD-S 1.6 cooled 6 melts of about 99 atoms (starting temperature 4000 to 4500 K) at 87 to 98 K/ps, with its pressure corrected to DFT's, to 45% of their starting temperature, and then to 300 K in a few ps. r²SCAN+rVV10 then relaxed each glass's atoms and volume at 0 K. Springs kept the hot anions from pairing. So fast a quench leaves more disorder than a real glass has, and the composition may really crystallise or unmix. VASP then calculated the cells in r²SCAN+rVV10 at one k-point, without spin. A cell counts as relaxed if no force is over 0.15 eV/Å. A learned potential proposes how the ions follow a strain or a field, and directions in which it slides are pinned. That can leave one cell's modulus a fifth too high. The moduli are Voigt's averages, an upper bound. Neighbours are counted within 1.32 times the cation's usual distance to its three nearest anions, and their means are over the cations. The mean bond length averages each kind of bond's median. The formation energy is from the elements' crystals and molecules, whose runs had their own cutoff and k-meshes, with no correction. The electrons' responses are plain r²SCAN's. The spectrum is of independent electrons on a finer mesh, with the empty bands raised by HSE06's shift. Tauc's line is fitted where α is 30,000 to 200,000 per cm, and no gap is given where it ends well below the cells' lowest transitions. The index is at 633 nm, from ε∞ in a finite field, with that spectrum's dispersion.", "check_against_measurements": {"summary": "Against measurements on dense films and bulk glasses of oxides and oxynitrides, this method's mean error, and its root-mean-square error in a change, were: density 1% low and 5% (45 cases); Young's modulus 18% low and 21% (29 cases); index 1% high and 3% (34 cases); dielectric constant κ 3% low and 37% (76 cases); Tauc gap 13% low and 23% (31 cases, and 1 with no value). Over amorphous materials of all sorts, they were 1% high and 2% for 50 bond lengths, and 1% high and 13% for 53 coordination numbers. No formation energy or thermal conductivity was compared.", "properties": {"density": {"bar": "met", "least_change_taken_as_resolved": "12%"}, "Young's modulus": {"bar": "missed, with an error in a change of 21% (23% among films), against a bar of 11% and 64% for predicting no change", "least_change_taken_as_resolved": "26%"}, "refractive index": {"bar": "missed, with an error in a change of 4.1% among films, against a bar of 3.5% and 19% for predicting no change", "least_change_taken_as_resolved": "7%"}, "dielectric constant κ": {"bar": "missed, with an error in a change of 37% (45% among films), against a bar of 15% and 90% for predicting no change", "least_change_taken_as_resolved": "57%"}, "Tauc gap": {"bar": "missed, with an error in a change of 23%, against a bar of 9% and 39% for predicting no change", "least_change_taken_as_resolved": "26%"}, "mean bond length": {"bar": "missed, with an error in a change of 2.7% among films, against a bar of 2% and 22% for predicting no change", "least_change_taken_as_resolved": "4%"}, "mean coordination number": {"bar": "missed, with an error in a change of 13% (15% among films), against a bar of 10% and 69% for predicting no change", "least_change_taken_as_resolved": "17%"}}}, "known_limit": "In the comparison with measurements, five of nine films with much La or Zr had a calculated κ of 1.6 to 1.8 times the measured one, though two of LaLuO₃ had a third too little. So a rise in κ that comes from adding either may not be real.", "density_g_per_cm3": {"mean": 6.56, "standard_error": 0.111, "cells": 6}, "youngs_modulus_gpa": {"mean": 98.915, "standard_error": 3.259, "cells": 6}, "refractive_index": {"mean": 2.064, "standard_error": 0.025, "cells": 4}, "static_dielectric_constant": {"mean": 17.533, "standard_error": 1.461, "cells": 4}, "tauc_gap_ev": {"mean": 4.854, "standard_error": 0.037, "cells": 4}, "mean_coordination": {"mean": 5.75, "standard_error": 0.071, "cells": 6}, "mean_bond_length_angstrom": {"mean": 1.999, "standard_error": 0.005, "cells": 6}, "formation_energy_ev_per_atom": {"mean": -3.196, "standard_error": 0.009, "cells": 6}, "reuss_lower_bound_on_youngs_modulus_gpa": 88.002, "neighbours": {"O": {"Si": {"number": 0.135, "median_distance_angstrom": 1.628}, "Ta": {"number": 1.476, "median_distance_angstrom": 1.957}, "Zr": {"number": 0.889, "median_distance_angstrom": 2.127}}, "Si": {"O": {"number": 4.0, "median_distance_angstrom": 1.628}}, "Ta": {"O": {"number": 5.657, "median_distance_angstrom": 1.957}}, "Zr": {"O": {"number": 6.345, "median_distance_angstrom": 2.127}}}, "spectrum": {"note": "Near and below the gap it includes the defect states that so fast a quench leaves.", "photon_energy_ev": [3.9, 4.4, 4.9, 5.4, 5.9, 6.4, 6.9, 7.4, 7.9], "epsilon_2": [0.0, 0.002, 0.072, 0.748, 2.486, 4.276, 5.171, 5.224, 4.883]}, "notes_on_the_results": {"remarks": ["HSE06's highest filled and lowest empty levels at Γ, which may be a defect's, lie 4.82, 4.83, 4.41, 4.83 eV apart in the cells. It puts the six levels on each side of the gap 1.08 eV further apart, on average, than r²SCAN does.", "Tauc's line is fitted to the cells' mean r²SCAN spectrum of independent electrons, raised by that much, where α is 30,000 to 200,000 cm⁻¹. α first reaches 10,000 cm⁻¹ at 5.00 eV and 100,000 cm⁻¹ at 5.50 eV.", "The cells' own indices are 2.085, 2.075, 2.105, 1.990, and those cells' mean density is 6.536 g/cm³."]}, "run_times": ["melt and quench on the learned potential PET-MAD-S 1.6 (with VASP's single points, to correct its pressure), 6 runs (99 atoms): 6,090 to 7,406 s each on 4 vCPUs (AMD EPYC).", "r²SCAN+rVV10 relaxation in VASP, 6 runs (99 atoms): 363 to 1,624 s each on 16 vCPUs (AMD EPYC).", "r²SCAN response to a field in VASP, 4 runs (99 atoms): 1,329 to 2,984 s each on 16 vCPUs (AMD EPYC, Intel Xeon).", "r²SCAN response to a field in VASP (again, by damped steps, as the Born charges had missed their sum rule), 2 runs (99 atoms): 1,761 to 4,251 s each on 16 vCPUs (AMD EPYC, Intel Xeon).", "r²SCAN+rVV10 force constants in VASP, 4 runs (99 atoms): 473 to 866 s each on 16 vCPUs (AMD EPYC, Intel Xeon).", "r²SCAN+rVV10 elastic constants in VASP, 6 runs (99 atoms): 837 to 1,381 s each on 16 vCPUs (AMD EPYC, Intel Xeon).", "HSE06 levels in VASP, 4 runs (99 atoms): 217 to 386 s each on 16 vCPUs (AMD EPYC).", "r²SCAN optical spectrum in VASP, 4 runs (99 atoms): 629 to 1,034 s each on 16 vCPUs (AMD EPYC, Intel Xeon)."]}